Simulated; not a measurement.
{"formula": "Pd5AlSn", "space_group": "P4/mmm", "property": "plasma frequency and Fermi velocity", "method": {"name": "r²SCAN", "program": "The DFT code and BoltzTraP2 26.3.1", "known_error": "In our tests on 28 metals, its plasma frequencies missed the measured ones by 13% in the median and were mostly too high, most of all in the magnets Fe and FeSn, at 1.7 and 2.6 times the measured."}, "notes": ["BoltzTraP2 interpolated the bands from 180 irreducible k-points. The sums over the Fermi surface are at 300 K, without spin–orbit coupling. The plasma frequency is Drude's, unscreened. All electrons are taken to have one mean free path λ, which isn't calculated. Correlations that make electrons heavier are left out."], "structure": {"cell": {"a": 4.049, "c": 6.858}, "sites": [["Pd", "1a", 0, 0, 0], ["Pd", "4i", 0, 0.5, 0.2863], ["Al", "1b", 0, 0, 0.5], ["Sn", "1c", 0.5, 0.5, 0]], "relaxed_in": "r²SCAN", "starting_structure": "a calculated one from the Alexandria database"}, "values": {"plasma_frequency_eV": 5.5, "rms_fermi_velocity_1e5_m_per_s": 8.0, "resistivity_times_mean_free_path_1e-16_ohm_m2": 13.8, "lowest_plasma_frequency_eV": 5.43, "highest_plasma_frequency_eV": 5.65, "resistivity_times_mean_free_path_along_best_axis_1e-16_ohm_m2": 12.2, "resistivity_times_mean_free_path_along_worst_axis_1e-16_ohm_m2": 14.8}, "ground_state": {"method": "r²SCAN", "program": "dft", "energy_above_hull_meV_per_atom": 79, "magnetic_order": "none"}, "notes_on_the_results": {"notes": ["The plasma frequency is 5.43 eV in the ab plane and 5.65 along c, with a root mean square of 5.50. On their own k-mesh, these sums have 0.29 states per eV and atom at the Fermi level.", "The resistivity times λ is 14.8 × 10⁻¹⁶ Ω m² in the ab plane and 12.2 along c, with a harmonic mean of 13.8."]}, "run_times": {"this_property": ["r²SCAN single point with band energies, 2 runs (7 atoms, 384 k-points): 17 s (bands at 180 k-points) and 25 s (bands at 75 k-points) on 4 vCPUs (Intel Xeon).", "r²SCAN single point with band energies (7 atoms, 384 k-points, bands at 320 k-points): 21 s on 16 vCPUs (Intel Xeon).", "BoltzTraP2, band interpolation and Boltzmann transport, 2 runs (7 atoms, 6 bands): 13 s (180 irreducible k-points) and 14 s (75 irreducible k-points) on 4 vCPUs (AMD EPYC).", "Together these used 10 vCPU-minutes."]}}